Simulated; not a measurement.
{"formula": "RbOsV2O8", "space_group": "C2/m", "property": "electric field gradients and quadrupole couplings", "method": {"name": "r²SCAN", "program": "dft", "known_error": "In our tests on 74 crystals, none a known magnet or with a U, 83 quadrupole couplings lay typically 10% from the measured ones, but small ones can be far off, and in four salts with nearly degenerate d orbitals Fe's Mössbauer splittings were mostly 1.6 to 3 times too large."}, "notes": ["The gradients are for atoms at rest. Vzz is the tensor's principal value of largest size. A coupling is the size of eQVzz/h, for the isotope's tabulated quadrupole moment Q (Stone, IAEA, INDC(NDS)-0833, 2021). A site's number counts its element's sites in the structure's order. The gradients are calculated with harder PAW data than usual, which can change the gradients at elements other than Os by about a tenth.", "Spin–orbit coupling is left out, which can move the gradients at and beside Os. In our tests it moved some heavy elements' by next to nothing, and Bi's in Bi₂Se₃ by over half.", "The gradients are those of the magnetic state, whose order, uneven filling of the orbitals or slight distortion can give a site a gradient or an asymmetry that the structure's symmetry forbids. Where it makes a site's atoms differ, the largest is given. An NQR line leaves out the hyperfine field of that order, which would split it.", "The remaining notes are on the crystal's structure and ground state.", "The magnetic orders were compared without spin–orbit coupling, which is strong on Os, and can change which is lowest.", "r²SCAN can choose the wrong magnetic order, or give one to a crystal that really has none."], "caution": "Some of these results are doubtful; see the notes after them.", "structure": {"cell": {"a": 8.943, "b": 5.61, "c": 8.033, "beta": 93.96}, "sites": [["Rb", "2a", 0, 0, 0], ["Os", "2c", 0, 0, 0.5], ["V", "4i", 0.3669, 0, 0.6996], ["O", "4i", 0.2109, 0, 0.56], ["O", "4i", 0.3219, 0, 0.8907], ["O", "8j", 0.029, 0.2399, 0.3327]], "relaxed_in": "r²SCAN", "starting_structure": "a calculated one from the Alexandria database"}, "values": {"sites": {"Rb": {"Vzz_1e21_V_per_m2": -3.07, "asymmetry": 0.15, "isotope": "87Rb", "quadrupole_coupling_size_MHz": 9.91, "highest_NQR_line_MHz": 4.97}, "V": {"Vzz_1e21_V_per_m2": 2.21, "asymmetry": 0.94, "isotope": "51V", "quadrupole_coupling_size_MHz": 2.78, "highest_NQR_line_MHz": 0.538}, "O1": {"Vzz_1e21_V_per_m2": 5.52, "asymmetry": 0.43, "isotope": "17O", "quadrupole_coupling_size_MHz": 3.42, "highest_NQR_line_MHz": 0.992}, "O2": {"Vzz_1e21_V_per_m2": 0.57, "asymmetry": 0.39, "isotope": "17O", "quadrupole_coupling_size_MHz": 0.352, "highest_NQR_line_MHz": 0.103}, "O3": {"Vzz_1e21_V_per_m2": 6.61, "asymmetry": 0.38, "isotope": "17O", "quadrupole_coupling_size_MHz": 4.09, "highest_NQR_line_MHz": 1.19}}}, "ground_state": {"method": "r²SCAN", "program": "dft", "energy_above_hull_meV_per_atom": 6, "magnetic_order": "antiferromagnetic"}, "notes_on_the_results": {"notes": ["By Löwdin's projections, Os's d orbitals hold 5.60 electrons, and dxy + dx²−y² − (dxz + dyz)/2 − dz² is +0.03, with z along the axis of Vzz. These counts move charge from anions to cations, so they compare only between sites with like neighbours, and to about 0.03 electron. A positive imbalance makes Vzz more positive, but uneven p orbitals, which aren't counted, often outweigh it.", "Where the asymmetry is near 1, Vzz's sign and axis say little.", "The remaining notes are on the crystal's structure and ground state.", "The crystal's relaxation began in space group P-3m1 with 12 atoms in the primitive cell, and didn't keep that symmetry.", "Without a U, the gap in r²SCAN of a compound with moments on an open d shell can be several times too narrow."]}, "run_times": {"this_property": ["r²SCAN single point with electric field gradients (24 atoms, 120 k-points, spin-polarised, 800 eV cutoff): 48 s on 16 vCPUs (Intel Xeon).", "r²SCAN single point (24 atoms, 120 k-points, spin-polarised): 69 s on 16 vCPUs (Intel Xeon).", "Together these used 31 vCPU-minutes."]}}